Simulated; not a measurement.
{"series": "Ge on P in BP", "what_changes": "the dopant's concentration, and with it the shape of its ordered array", "about": "These values are gathered from the members' own records, and the series may have further members that aren't given here. A pair of members is compared in the methods that have both. The methods disagree on it if two put it in opposite orders, each by more than any stated margin, and it's otherwise too close to tell if one is within that margin. Signs are counted likewise. A percentage is null where the mean size is within the margin. Agreement between methods doesn't show that they're right.", "quantities": [{"quantity": "free electrons for each dopant, with holes negative", "methods_and_checks": ["Plane-wave PAW calculations in VASP 6.6.1 (our patched build) of ordered supercells with the undoped lattice, on r²SCAN's structures (with rVV10 in a layered host), with no spin–orbit coupling. Our own script unfolds their bands onto the host's."], "members": [{"member": "1.56% of the P sites (6.7×10²⁰ cm⁻³)", "HSE06": -1.0, "r²SCAN": -1.0, "TASK": -1.0, "LAK": -1.0}, {"member": "3.12% of the P sites (1.3×10²¹ cm⁻³)", "HSE06": -1.0, "r²SCAN": -1.0, "TASK": -1.0, "LAK": -1.0}, {"member": "6.25% of the P sites (2.7×10²¹ cm⁻³)", "note": "In HSE06, r²SCAN, TASK and LAK its effect on the Fermi level is uncertain.", "HSE06": -1.0, "r²SCAN": -1.0, "TASK": -1.0, "LAK": -1.0}], "agreement": {"margin": 0.15, "all methods": {"on_each_member's_sign": {"agree": 3, "disagree": 0}, "on_each_pair's_order": {"agree": 0, "disagree": 0, "too_close_to_tell": 3}}, "r²SCAN against HSE06": {"on_each_member's_sign": {"agree": 3, "disagree": 0}, "on_each_pair's_order": {"agree": 0, "disagree": 0, "too_close_to_tell": 3}, "mean_difference": 0.0, "mean_absolute_difference_as_percent_of_the_mean_size": 0.0, "mean_absolute_difference_in_changes_between_members_as_percent_of_their_mean_size": null}, "TASK against HSE06": {"on_each_member's_sign": {"agree": 3, "disagree": 0}, "on_each_pair's_order": {"agree": 0, "disagree": 0, "too_close_to_tell": 3}, "mean_difference": 0.0, "mean_absolute_difference_as_percent_of_the_mean_size": 0.0, "mean_absolute_difference_in_changes_between_members_as_percent_of_their_mean_size": null}, "LAK against HSE06": {"on_each_member's_sign": {"agree": 3, "disagree": 0}, "on_each_pair's_order": {"agree": 0, "disagree": 0, "too_close_to_tell": 3}, "mean_difference": 0.0, "mean_absolute_difference_as_percent_of_the_mean_size": 0.0, "mean_absolute_difference_in_changes_between_members_as_percent_of_their_mean_size": null}}}, {"quantity": "the change in the gap between the host's band edges, at the undoped lattice, in eV", "methods_and_checks": ["Plane-wave PAW calculations in VASP 6.6.1 (our patched build) of ordered supercells with the undoped lattice, on r²SCAN's structures (with rVV10 in a layered host), with no spin–orbit coupling. Our own script unfolds their bands onto the host's. None of these functionals has the carriers' dynamical screening, which narrows a real doped crystal's gap, and only the hybrid has part of their exchange. The gap's narrowing by carriers missed our check: for Si in β-Ga₂O₃ and Zn in GaAs, HSE06 gave only about 12% of that inferred from measurements, and the meta-GGAs about 5%. For 11 isovalent dopants in tetrahedral hosts and In₂O₃, HSE06's change of gap, with the lattice free, always had the measured sign, and a median error of 0.02 eV, or 18% (15 to 34% in the meta-GGAs). It missed our check on the differences between one host's dopants. The array's shape matters. For 147 dopants in two shapes of cell, scaled to one concentration, r²SCAN's change of gap differed by a median of 0.012 eV (28% of it), and for one in ten by over 0.04 eV, or more than its own size. The edges are the host's own, at Γ and at 0.82 of the way from Γ to X, and each is the mean of any states that the dopant splits, at one k-point of the cell. Its own states, a split-off one or another valley may lie further into the gap."], "members": [{"member": "1.56% of the P sites (6.7×10²⁰ cm⁻³)", "HSE06": -0.129, "r²SCAN": -0.094, "TASK": -0.093, "LAK": -0.105}, {"member": "3.12% of the P sites (1.3×10²¹ cm⁻³)", "HSE06": -0.161, "r²SCAN": -0.117, "TASK": -0.119, "LAK": -0.131}, {"member": "6.25% of the P sites (2.7×10²¹ cm⁻³)", "note": "In HSE06, r²SCAN, TASK and LAK its effect on the Fermi level is uncertain.", "HSE06": -0.266, "r²SCAN": -0.16, "TASK": -0.167, "LAK": -0.18}], "agreement": {"margin": 0.01, "all methods": {"on_each_member's_sign": {"agree": 3, "disagree": 0}, "on_each_pair's_order": {"agree": 3, "disagree": 0}}, "r²SCAN against HSE06": {"on_each_member's_sign": {"agree": 3, "disagree": 0}, "on_each_pair's_order": {"agree": 3, "disagree": 0}, "mean_difference": 0.0617, "mean_absolute_difference_as_percent_of_the_mean_size": 33.3, "mean_absolute_difference_in_changes_between_members_as_percent_of_their_mean_size": 51.8}, "TASK against HSE06": {"on_each_member's_sign": {"agree": 3, "disagree": 0}, "on_each_pair's_order": {"agree": 3, "disagree": 0}, "mean_difference": 0.059, "mean_absolute_difference_as_percent_of_the_mean_size": 31.8, "mean_absolute_difference_in_changes_between_members_as_percent_of_their_mean_size": 46.0}, "LAK against HSE06": {"on_each_member's_sign": {"agree": 3, "disagree": 0}, "on_each_pair's_order": {"agree": 3, "disagree": 0}, "mean_difference": 0.0467, "mean_absolute_difference_as_percent_of_the_mean_size": 25.2, "mean_absolute_difference_in_changes_between_members_as_percent_of_their_mean_size": 45.3}}}, {"quantity": "the change in the gap once the lattice is free, in eV", "methods_and_checks": ["Plane-wave PAW calculations in VASP 6.6.1 (our patched build) of ordered supercells with the undoped lattice, on r²SCAN's structures (with rVV10 in a layered host), with no spin–orbit coupling. Our own script unfolds their bands onto the host's. None of these functionals has the carriers' dynamical screening, which narrows a real doped crystal's gap, and only the hybrid has part of their exchange. The gap's narrowing by carriers missed our check: for Si in β-Ga₂O₃ and Zn in GaAs, HSE06 gave only about 12% of that inferred from measurements, and the meta-GGAs about 5%. For 11 isovalent dopants in tetrahedral hosts and In₂O₃, HSE06's change of gap, with the lattice free, always had the measured sign, and a median error of 0.02 eV, or 18% (15 to 34% in the meta-GGAs). It missed our check on the differences between one host's dopants. The array's shape matters. For 147 dopants in two shapes of cell, scaled to one concentration, r²SCAN's change of gap differed by a median of 0.012 eV (28% of it), and for one in ten by over 0.04 eV, or more than its own size. The edges are the host's own, at Γ and at 0.82 of the way from Γ to X, and each is the mean of any states that the dopant splits, at one k-point of the cell. Its own states, a split-off one or another valley may lie further into the gap. To that is added the undoped host's change of gap, in r²SCAN, under the strain that would free the doped cell."], "members": [{"member": "1.56% of the P sites (6.7×10²⁰ cm⁻³)", "HSE06": -0.126, "r²SCAN": -0.09, "TASK": -0.09, "LAK": -0.102}, {"member": "3.12% of the P sites (1.3×10²¹ cm⁻³)", "HSE06": -0.154, "r²SCAN": -0.11, "TASK": -0.112, "LAK": -0.124}, {"member": "6.25% of the P sites (2.7×10²¹ cm⁻³)", "note": "In HSE06, r²SCAN, TASK and LAK its effect on the Fermi level is uncertain.", "HSE06": -0.253, "r²SCAN": -0.147, "TASK": -0.154, "LAK": -0.167}], "agreement": {"margin": 0.01, "all methods": {"on_each_member's_sign": {"agree": 3, "disagree": 0}, "on_each_pair's_order": {"agree": 3, "disagree": 0}}, "r²SCAN against HSE06": {"on_each_member's_sign": {"agree": 3, "disagree": 0}, "on_each_pair's_order": {"agree": 3, "disagree": 0}, "mean_difference": 0.062, "mean_absolute_difference_as_percent_of_the_mean_size": 34.9, "mean_absolute_difference_in_changes_between_members_as_percent_of_their_mean_size": 55.1}, "TASK against HSE06": {"on_each_member's_sign": {"agree": 3, "disagree": 0}, "on_each_pair's_order": {"agree": 3, "disagree": 0}, "mean_difference": 0.059, "mean_absolute_difference_as_percent_of_the_mean_size": 33.2, "mean_absolute_difference_in_changes_between_members_as_percent_of_their_mean_size": 49.6}, "LAK against HSE06": {"on_each_member's_sign": {"agree": 3, "disagree": 0}, "on_each_pair's_order": {"agree": 3, "disagree": 0}, "mean_difference": 0.0467, "mean_absolute_difference_as_percent_of_the_mean_size": 26.3, "mean_absolute_difference_in_changes_between_members_as_percent_of_their_mean_size": 48.8}}}, {"quantity": "the Fermi level's depth into the valence band, in eV", "methods_and_checks": ["Plane-wave PAW calculations in VASP 6.6.1 (our patched build) of ordered supercells with the undoped lattice, on r²SCAN's structures (with rVV10 in a layered host), with no spin–orbit coupling. Our own script unfolds their bands onto the host's. The rise of the absorption edge, or of the Fermi level over the valence edge, missed our check: for 10 donors in oxides and GaN, HSE06's was always above the measured one, by a median of 0.24 eV, or 82%, and the meta-GGAs' by 0.23 to 0.29 eV. It had the right order in 39 of the 41 pairs of one lab's samples that differ by over 0.05 eV. Between two shapes of cell, for 120 donors and acceptors in r²SCAN, the dopant's effect on the Fermi level differed by a median of 0.006 eV (2% of its depth), and for one in ten by over 0.04 eV (9%). Its effect on the mass differed by under 4% of the mass for nine in ten."], "members": [{"member": "1.56% of the P sites (6.7×10²⁰ cm⁻³)", "HSE06": 0.218, "r²SCAN": 0.215, "TASK": 0.246, "LAK": 0.213}, {"member": "3.12% of the P sites (1.3×10²¹ cm⁻³)", "HSE06": 0.336, "r²SCAN": 0.331, "TASK": 0.378, "LAK": 0.328}, {"member": "6.25% of the P sites (2.7×10²¹ cm⁻³)", "note": "In HSE06, r²SCAN, TASK and LAK its effect on the Fermi level is uncertain.", "HSE06": 0.503, "r²SCAN": 0.487, "TASK": 0.556, "LAK": 0.483}], "agreement": {"margin": 0.03, "all methods": {"on_each_member's_sign": {"agree": 3, "disagree": 0}, "on_each_pair's_order": {"agree": 3, "disagree": 0}}, "r²SCAN against HSE06": {"on_each_member's_sign": {"agree": 3, "disagree": 0}, "on_each_pair's_order": {"agree": 3, "disagree": 0}, "mean_difference": -0.008, "mean_absolute_difference_as_percent_of_the_mean_size": 2.3, "mean_absolute_difference_in_changes_between_members_as_percent_of_their_mean_size": 4.6}, "TASK against HSE06": {"on_each_member's_sign": {"agree": 3, "disagree": 0}, "on_each_pair's_order": {"agree": 3, "disagree": 0}, "mean_difference": 0.041, "mean_absolute_difference_as_percent_of_the_mean_size": 11.6, "mean_absolute_difference_in_changes_between_members_as_percent_of_their_mean_size": 8.8}, "LAK against HSE06": {"on_each_member's_sign": {"agree": 3, "disagree": 0}, "on_each_pair's_order": {"agree": 3, "disagree": 0}, "mean_difference": -0.011, "mean_absolute_difference_as_percent_of_the_mean_size": 3.1, "mean_absolute_difference_in_changes_between_members_as_percent_of_their_mean_size": 5.3}}}, {"quantity": "the holes' optical mass, in free electron masses", "methods_and_checks": ["Plane-wave PAW calculations in VASP 6.6.1 (our patched build) of ordered supercells with the undoped lattice, on r²SCAN's structures (with rVV10 in a layered host), with no spin–orbit coupling. Our own script unfolds their bands onto the host's. The masses missed our check against measured plasma energies: for 10 pairs of host and dopant, HSE06's median error was 32%, and the meta-GGAs' 19 to 34%. In HSE06, Mo in In₂O₃ got no mass, and counts as a miss. P in Ge was within 1%, Sn in In₂O₃ about 10% too light, C in GaAs 45% too heavy, and Nb in SrTiO₃ 65% too light. Two labs' masses for Al in ZnO themselves differ by a factor of 1.8. Between two shapes of cell, for 120 donors and acceptors in r²SCAN, the dopant's effect on the Fermi level differed by a median of 0.006 eV (2% of its depth), and for one in ten by over 0.04 eV (9%). Its effect on the mass differed by under 4% of the mass for nine in ten."], "members": [{"member": "1.56% of the P sites (6.7×10²⁰ cm⁻³)", "HSE06": 0.415, "r²SCAN": 0.412, "TASK": 0.365, "LAK": 0.422}, {"member": "3.12% of the P sites (1.3×10²¹ cm⁻³)", "HSE06": 0.421, "r²SCAN": 0.426, "TASK": 0.381, "LAK": 0.432}, {"member": "6.25% of the P sites (2.7×10²¹ cm⁻³)", "note": "In HSE06, r²SCAN, TASK and LAK its effect on the Fermi level is uncertain.", "HSE06": 0.439, "r²SCAN": 0.454, "TASK": 0.408, "LAK": 0.459}], "agreement": {"margin": 0.03, "all methods": {"on_each_member's_sign": {"agree": 3, "disagree": 0}, "on_each_pair's_order": {"agree": 0, "disagree": 0, "too_close_to_tell": 3}}, "r²SCAN against HSE06": {"on_each_member's_sign": {"agree": 3, "disagree": 0}, "on_each_pair's_order": {"agree": 0, "disagree": 0, "too_close_to_tell": 3}, "mean_difference": 0.00567, "mean_absolute_difference_as_percent_of_the_mean_size": 1.8, "mean_absolute_difference_in_changes_between_members_as_percent_of_their_mean_size": null}, "TASK against HSE06": {"on_each_member's_sign": {"agree": 3, "disagree": 0}, "on_each_pair's_order": {"agree": 0, "disagree": 0, "too_close_to_tell": 3}, "mean_difference": -0.0403, "mean_absolute_difference_as_percent_of_the_mean_size": 9.5, "mean_absolute_difference_in_changes_between_members_as_percent_of_their_mean_size": null}, "LAK against HSE06": {"on_each_member's_sign": {"agree": 3, "disagree": 0}, "on_each_pair's_order": {"agree": 0, "disagree": 0, "too_close_to_tell": 3}, "mean_difference": 0.0127, "mean_absolute_difference_as_percent_of_the_mean_size": 3.0, "mean_absolute_difference_in_changes_between_members_as_percent_of_their_mean_size": null}}}, {"quantity": "the holes' optical mass over that of the undoped host's rigid bands with as many, less one, in %", "methods_and_checks": ["Plane-wave PAW calculations in VASP 6.6.1 (our patched build) of ordered supercells with the undoped lattice, on r²SCAN's structures (with rVV10 in a layered host), with no spin–orbit coupling. Our own script unfolds their bands onto the host's. Between two shapes of cell, for 120 donors and acceptors in r²SCAN, the dopant's effect on the Fermi level differed by a median of 0.006 eV (2% of its depth), and for one in ten by over 0.04 eV (9%). Its effect on the mass differed by under 4% of the mass for nine in ten."], "members": [{"member": "1.56% of the P sites (6.7×10²⁰ cm⁻³)", "HSE06": 6.0, "r²SCAN": 6.0, "TASK": 5.0, "LAK": 8.0}, {"member": "3.12% of the P sites (1.3×10²¹ cm⁻³)", "HSE06": 3.0, "r²SCAN": 4.0, "TASK": 3.0, "LAK": 4.0}, {"member": "6.25% of the P sites (2.7×10²¹ cm⁻³)", "note": "In HSE06, r²SCAN, TASK and LAK its effect on the Fermi level is uncertain.", "HSE06": 0.0, "r²SCAN": 3.0, "TASK": 2.0, "LAK": 3.0}], "agreement": {"margin": 8.0, "all methods": {"on_each_member's_sign": {"agree": 0, "disagree": 0, "too_close_to_tell": 3}, "on_each_pair's_order": {"agree": 0, "disagree": 0, "too_close_to_tell": 3}}, "r²SCAN against HSE06": {"on_each_member's_sign": {"agree": 0, "disagree": 0, "too_close_to_tell": 3}, "on_each_pair's_order": {"agree": 0, "disagree": 0, "too_close_to_tell": 3}, "mean_difference": 1.33, "mean_absolute_difference_as_percent_of_the_mean_size": null, "mean_absolute_difference_in_changes_between_members_as_percent_of_their_mean_size": null}, "TASK against HSE06": {"on_each_member's_sign": {"agree": 0, "disagree": 0, "too_close_to_tell": 3}, "on_each_pair's_order": {"agree": 0, "disagree": 0, "too_close_to_tell": 3}, "mean_difference": 0.333, "mean_absolute_difference_as_percent_of_the_mean_size": null, "mean_absolute_difference_in_changes_between_members_as_percent_of_their_mean_size": null}, "LAK against HSE06": {"on_each_member's_sign": {"agree": 0, "disagree": 0, "too_close_to_tell": 3}, "on_each_pair's_order": {"agree": 0, "disagree": 0, "too_close_to_tell": 3}, "mean_difference": 2.0, "mean_absolute_difference_as_percent_of_the_mean_size": null, "mean_absolute_difference_in_changes_between_members_as_percent_of_their_mean_size": null}}}, {"quantity": "the lattice's mean linear strain over the dopants' density, in Å³", "methods_and_checks": ["r²SCAN in VASP 6.6.1 (our patched build): the stress of an ordered supercell, relaxed at the undoped lattice, over the host's stiffness. Against measured lattices, for 17 dopants in Si, Ge, diamond, GaAs, GaSb and two oxides, the median error in the strain over the dopants' density was 0.25 Å³, or 9%, with every sign right, which passed our check. In those oxides, Nb's in SrTiO₃ was 1% too large, and Sn's in In₂O₃ 37% too small. It has no layered host."], "members": [{"member": "1.56% of the P sites (6.7×10²⁰ cm⁻³)", "r²SCAN": 1.17}, {"member": "3.12% of the P sites (1.3×10²¹ cm⁻³)", "r²SCAN": 1.18}, {"member": "6.25% of the P sites (2.7×10²¹ cm⁻³)", "note": "In HSE06, r²SCAN, TASK and LAK its effect on the Fermi level is uncertain.", "r²SCAN": 1.18}]}]}